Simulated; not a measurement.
{"fragment": "N(CH3)3", "formula": "C3H9N", "face": "Ir(111)", "about": "Part of a network of reactions for the thermal atomic layer deposition of Ir on itself. The slab was cut from the crystal at rev-vdW-DF2's lattice (a = 3.859 Å), and is 11.1 Å thick, with its lowest 67% of atoms held. In rev-vdW-DF2's tests of this slab with Cl, CO and an adatom, a finer k-mesh than the energies' moved an energy of adsorption by up to 0.02 eV (1.0%), a wider cell (where the site was the same) by 0.05 eV (2.3%), and more held layers by 0.06 eV (2.9%), where the percentages are of those energies' mean size.", "method": "Plane-wave PAW DFT. rev-vdW-DF2 made the structures and vibrations, from starts that learned potentials proposed, and r²SCAN+rVV10, optB88-vdW and RPBE are single points on those structures. optB88-vdW is close kin to rev-vdW-DF2, so their agreement shows little, and RPBE has no dispersion, so it binds large fragments too weakly. A star marks what is adsorbed. Each fragment is alone in its cell on a clean face, where a film that grows is crowded and rough. Energies are electronic, with no zero-point energy unless they say so. The slab is Ir96, with its lowest 64 atoms held, in a cell of 1.03 nm² by 27.5 Å, with a dipole correction. Its k-mesh is 2×2 shifted for structures and 3×3 shifted for energies, which are extrapolated from a Gaussian smearing of 0.2 eV. Each energy had a search for lower electronic states. rev-vdW-DF2's also tested for a magnet, and the other methods have spin only where it found one. Free molecules and solids were relaxed in rev-vdW-DF2 too, in cells and meshes of their own, and each method has one cutoff for them and the slab. Atoms count as bonded within 1.22 times the sum of their covalent radii plus 0.1 Å, and hollows of different stacking aren't told apart. Wavenumbers are with the slab held still, so by the reduced mass the stretch of a bond to one of its atoms is too low, by up to about half where that atom is much the lighter.", "search": "The learned potential PET-MAD relaxed 112 starts, which were made by docking it at random sites. It then tried 64 changes to the lowest. Another learned potential relaxed 144 more starts. DFT relaxed 2 of the proposed structures.", "known_errors": ["Against 9 binding energies of H, O and small molecules on Ru, Rh and Ir, derived from measurements, the mean absolute error was 0.33 eV (29% of the mean size) in rev-vdW-DF2, 0.49 (43%) in r²SCAN+rVV10, 0.33 (29%) in optB88-vdW and 0.29 (25%) in RPBE. In rev-vdW-DF2, all of them were too strong. RPBE's error is mostly that of NH₃ and two alkanes, which it binds too weakly or not at all. In rev-vdW-DF2, 7 differences between them of over 0.2 eV (0.61 on average) were 25% off, and 100% had the right sign. So rev-vdW-DF2 missed our pass mark (0.2 eV and 25%, with differences under 50% off and 85% right in sign). Trends between faces are barely tested. No measured case had a halogen, a precursor or a large ligand, or was on Mo or a compound.", "A random 75 early fragments were searched again, about three times as hard and from another seed. In rev-vdW-DF2 that found a state over 0.1 eV lower (3% of a mean formation energy) in 6 of them, by at most 0.8 eV. The larger ones among them had had about 50 to 65 starts on PET-MAD, where later ones have 112."], "adsorption_energy_eV": {"reaction": "N(CH3)3(g) → N(CH3)3*", "rev-vdW-DF2": -1.42, "r²SCAN+rVV10": -1.71, "optB88-vdW": -1.47, "RPBE": -0.16, "range": "1.55 eV, 130% of their mean size (0.29 eV without RPBE)", "signs": "agree"}, "formation_energy_eV": {"reaction": "3 CH4(g) + NH3(g) → N(CH3)3* + 3 H2(g)", "rev-vdW-DF2": 1.2, "r²SCAN+rVV10": 1.25, "optB88-vdW": 1.14, "RPBE": 3.01, "range": "1.87 eV, 113% of their mean size (0.11 eV without RPBE)", "signs": "agree"}, "desorption": {"about": "Whole, by detailed balance with an ideal gas, assuming that every collision sticks with no barrier, on 15 sites a nm². It may react sooner. The adsorbate's atoms vibrate harmonically on a rigid slab, with imaginary modes and those under 50 cm⁻¹ raised to that, which understates the entropy of what is loosely bound.", "°C": [200, 300, 400], "rev-vdW-DF2_zero_point_change_on_adsorbing_eV": 0.07, "free_energy_of_adsorption_at_10_Pa_eV": {"rev-vdW-DF2": [-0.08, 0.18, 0.45], "r²SCAN+rVV10": [-0.37, -0.11, 0.15], "optB88-vdW": [-0.13, 0.14, 0.4]}, "log10_rate_constant_per_s": {"rev-vdW-DF2": [3.2, 5.6, 7.3], "r²SCAN+rVV10": [0.1, 3.0, 5.1], "optB88-vdW": [2.7, 5.2, 6.9], "range": [3.1, 2.6, 2.2]}, "unbound_at_this_structure_or_too_weakly_bound_for_a_rate_in": ["RPBE"]}, "in_rev-vdW-DF2": {"bonded": "N to 1 Ir", "bonds_to_the_slab_Å": {"N5–Ir(s)": [2.26]}, "own_bonds_Å": {"C1–N5": 1.49, "N5–C6": 1.49, "N5–C10": 1.49}, "bader_charge_e": 0.2, "bader_charges_e": {"C1": 0.28, "N5": -0.89, "C6": 0.28, "C10": 0.28}, "work_function_eV": {"clean": 5.75, "with_it": 4.41}, "d_band_centre_of_the_bonded_atoms_when_clean_eV": -2.13, "largest_move_of_a_slab_atom_Å": 0.15, "wavenumbers_cm-1": "62 85 89 190 257 259 306 361 361 426 427 506 805 958 959 1021 1076 1076 1182 1209 1209 1373 1375 1401 1402 1404 1411 1430 1430 1437 2895 2896 2902 2975 2976 2979 2998 2999 3000", "structure_Å": "C1 0.00 0.00 2.96; H2 0.90 -0.53 2.60; H3 -0.89 -0.53 2.60; H4 0.00 0.04 4.06; N5 0.00 1.39 2.42; C6 1.20 2.08 2.96; H7 1.16 2.06 4.06; H8 2.11 1.57 2.60; H9 1.22 3.12 2.60; C10 -1.20 2.08 2.96; H11 -1.16 2.06 4.06; H12 -1.21 3.12 2.61; H13 -2.11 1.57 2.61; Ir(s) 0.00 1.39 0.15"}, "run_times": ["a search for a fragment's poses with the learned potential PET-MAD (109 atoms): 875 s on 16 vCPUs (Intel Xeon).", "relaxations with a learned potential, and not DFT (109 atoms): 27 s on one shared H100.", "rev-vdW-DF2 relaxation of a slab, 3 runs (96 to 109 atoms): 58 to 262 s each on 16 vCPUs (AMD EPYC).", "rev-vdW-DF2 single point on a slab, with a search for lower electronic states, 3 runs (96 to 109 atoms): 30 to 504 s each on 16 vCPUs (AMD EPYC).", "r²SCAN+rVV10 single point on a slab, with a search for lower electronic states, 2 runs (96 to 109 atoms): 206 to 320 s each on 16 vCPUs (AMD EPYC).", "optB88-vdW single point on a slab, with a search for lower electronic states, 2 runs (96 to 109 atoms): 52 to 86 s each on 16 vCPUs (AMD EPYC).", "RPBE single point on a slab, with a search for lower electronic states, 2 runs (96 to 109 atoms): 39 to 60 s each on 16 vCPUs (AMD EPYC).", "rev-vdW-DF2 force constants of an adsorbate by finite differences in the DFT code, 3 runs (109 atoms): 815 to 1,607 s each on 16 vCPUs (AMD EPYC, Intel Xeon)."]}